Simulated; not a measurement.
{"formula": "Am4Zr3O12", "space_group": "P-1", "property": "refractive index and optical absorption", "method": {"name": "r²SCAN by independent particles, moved to HSE06's gap, without excitons, local fields, phonons or spin–orbit coupling", "program": "dft", "known_error": "We have no test on magnets, and in our tests on 54 other crystals with direct gaps over 1.2 eV, it missed the refractive index measured below the gap by 3% on average."}, "notes": ["Spin–orbit coupling, which is left out, splits a partly filled f shell, and may change the gap and this spectrum markedly.", "The onsets share the error of HSE06's gap. We have no test on such magnets, and in our tests on four magnetic dioxides of actinides HSE06 missed the measured gap by 0.3 eV on average.", "The remaining notes are on the crystal's structure and ground state.", "Nearly all the compounds of Am from which the hull is built are copies of like elements' compounds, so a missing competing phase is likelier than usual.", "A partly filled 5f shell has several states in r²SCAN, and a calculation can end in one that is up to 0.1 eV per atom above the lowest, with another gap and another ranking of the magnetic orders. In our tests against measurement, r²SCAN bound trivalent americium too weakly, by about 0.8 eV for each Am atom, and tetravalent by 0.4. So it can make americium divalent where it really isn't.", "The ground state's moments on americium are the spins alone, without the orbital moments that spin–orbit coupling brings. In trivalent americium, the usual kind, the orbital moment cancels the spin, so americium may really have no moment.", "r²SCAN puts the filled 5f levels of americium too high and the empty ones too low, so the real gap may be much wider than r²SCAN's, as it was by 1.5 to 2 eV in our tests of three dioxides.", "With spin–orbit coupling a gap in r²SCAN is usually too narrow, so it needn't be nearer the real one than the gap without.", "r²SCAN can choose the wrong magnetic order, or give one to a crystal that really has none."], "caution": "Some of these results are doubtful; see the notes after them.", "values": {"refractive_index_at_long_wavelengths": 2.1, "electronic_permittivity": 4.4, "refractive_index_at_589_nm": 2.17, "refractive_index_at_589_nm_by_polarisation": {"at 56° from c": 2.09, "at 31° from a": 2.17, "at 31° from b": 2.25}, "birefringence_at_long_wavelengths": 0.103, "birefringence_at_589_nm": 0.155, "abbe_number": 15, "onset_of_direct_absorption_at_1_per_μm_eV": 2.95, "onset_above_band_gap_eV": 0.02, "onset_of_direct_absorption_at_10_per_μm_eV": 3.2, "direct_absorption_at_589_nm_per_μm": 0, "efficiency_of_an_ideal_solar_cell_0.5_μm_thick_by_direct_absorption_percent": 5.2}, "structure": {"cell": {"a": 6.458, "b": 6.509, "c": 6.681, "alpha": 99.35, "beta": 97.77, "gamma": 100.09}, "sites": [["Am", "2i", 0.2954, 0.1351, 0.6007], ["Am", "2i", 0.3879, 0.7017, 0.8679], ["Zr", "1a", 0, 0, 0], ["Zr", "2i", 0.1498, 0.5979, 0.3289], ["O", "2i", 0.0036, 0.6823, 0.8723], ["O", "2i", 0.0762, 0.8976, 0.293], ["O", "2i", 0.168, 0.4364, 0.5761], ["O", "2i", 0.3091, 0.0591, 0.9394], ["O", "2i", 0.3992, 0.8111, 0.5603], ["O", "2i", 0.4125, 0.5868, 0.1847]], "relaxed_in": "r²SCAN", "starting_structure": "a guess, made by putting other elements into another crystal's structure, with its cell estimated from like compounds, by learned potentials and a fit to DFT's volumes"}, "ground_state": {"method": "r²SCAN", "program": "dft", "energy_above_hull_meV_per_atom": 15, "magnetic_order": "antiferromagnetic"}, "notes_on_the_results": {"notes": ["Every transition is moved up by 2.42 eV, which makes the least direct gap 2.95 eV, as in HSE06. The band gap in HSE06 is 2.92 eV, and without phonons nothing is absorbed between the two.", "The transition across r²SCAN's least direct gap is weak: its Kane energy 2|p|²/m is 0.01 eV, as a mean over polarisations. No transition at that point up to 3.0 eV higher has a mean Kane energy of 1 eV.", "Some polarisation reaches 1 per μm at 2.95 eV, and at 3.03 eV all of them do, a spread of 0.08 eV. The first polarisation lies at 21° from b and the last at 37° from c, 85° apart.", "Up to 10 eV, the mean ε₂, smoothed by 0.1 eV, has peaks of 1.5 at 3.2 eV, 2.2 at 6.1 eV and 5.4 at 9.1 eV.", "Sunlight (AM1.5G) offers 2.3 mA/cm² above the band gap of 2.92 eV, of which a film 500 nm thick on a mirror, with no reflection at its front, absorbs 2.1. With only the radiative loss of a perfect absorber with that gap, a film's efficiency would be 5.2%. That is as uncertain as the absorption near the edge.", "The shift exceeds the gap that it corrects, so the strength of the absorption near the edge is uncertain. Where that absorption is strong, the index is uncertain too, even at long wavelengths. In a magnet one shift for all transitions is crude, and those within an ion's own shell, which colour many such crystals, are missing. With Am, spin–orbit coupling could lower the edge by anything from almost nothing to about 1.2 eV, and no value from this spectrum is corrected for that. If p, d or f levels of Am form a band edge, spin–orbit coupling mixes them, which can brighten a weak or forbidden transition, though not one that parity forbids, and can shrink the spread between polarisations. r²SCAN misplaces the f levels of Am, so the transitions from or to them are unreliable.", "The remaining notes are on the crystal's structure and ground state.", "The ground state's band edges weren't searched for again with spin–orbit coupling, so its gap with that may be too wide."]}, "run_times": {"this_property": ["HSE06 single point with band energies, 2 runs (38 atoms, 18 k-points, bands at 7 k-points, spin-polarised): 20 to 21 min each on 32 vCPUs (Intel Xeon).", "PBEsol+U single point, 2 runs (38 atoms, 8 k-points, spin-polarised): 66 to 85 s each on 4 vCPUs (Intel Xeon).", "PBEsol+U search for the lowest filling of the orbitals (38 atoms, 8 k-points, spin-polarised, light settings): 2.6 min on 16 vCPUs (Intel Xeon).", "r²SCAN single point with independent-particle optics, 2 runs (38 atoms, 90 k-points, spin-polarised): 83 s (1 k-point for the optics, 175 empty bands) and 38 min (241 empty bands, k·p interpolation between the k-points) on 16 vCPUs (AMD EPYC).", "Together these used 34 vCPU-hours."]}}